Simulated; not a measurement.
{"formula": "Ca2Co6P5", "space_group": "I4/mmm", "property": "Bader charges", "method": {"name": "r²SCAN, with Bader's analysis of the density", "program": "our DFT code", "known_error": "In our tests on over 100 crystals, our DFT code's and VASP's mean charges of an element differed by 0.01 e in the median, and by about 0.3 e at most, in perchlorates, where our DFT code's match a calculation with all the electrons."}, "notes": ["Sites are numbered by element in the order of the structure's list, and are given only where an element's atoms differ by 0.05 e or more.", "A Bader charge is not an oxidation state: in a salt it's usually smaller, and in an alloy it also counts how the atoms share the space.", "Our own script averages the atoms' charges, and gives any maximum of the density on a bond between two like atoms of a non-metal or metalloid to those atoms.", "Electrons between the atoms, as in an electride, count as an atom's unless the density has a maximum there.", "The remaining notes are on the crystal's structure and ground state.", "r²SCAN puts the magnetic metals Cr, Fe and Co too low in energy beside many of their compounds, so one that has been made can seem unstable, most of all where that element is among its competing phases.", "r²SCAN can give a metal moments that are too large, or that the real one lacks, and can choose the wrong order."], "caution": "The crystal's structure or ground state is in some doubt; see the notes after the results.", "values": {"mean_charges_e": {"Ca": 1.37, "Co": 0.1, "P": -0.67}, "charges_of_unlike_sites_e": {"Co1": 0.05, "Co2": 0.13, "P1": -0.46, "P2": -0.73, "P3": -0.71}, "mean_basin_volumes_Å3": {"Ca": 11.8, "Co": 11.2, "P": 16.3}}, "structure": {"cell": {"a": 3.745, "c": 24.58}, "sites": [["Ca", "4e", 0, 0, 0.1508], ["Co", "4d", 0, 0.5, 0.25], ["Co", "8g", 0, 0.5, 0.052], ["P", "2a", 0, 0, 0], ["P", "4e", 0, 0, 0.2962], ["P", "4e", 0, 0, 0.402]], "relaxed_in": "r²SCAN", "starting_structure": "a calculated one from the Open Quantum Materials Database"}, "ground_state": {"method": "r²SCAN", "program": "our DFT code", "energy_above_hull_meV_per_atom": 21, "magnetic_order": "antiferromagnetic", "kind_of_order_is_decided_in_this_method": false}, "notes_on_the_results": {"notes": ["The remaining notes are on the crystal's structure and ground state.", "The magnetic order is undecided, since the lowest states are too close to rank with confidence."]}, "run_times": {"this_property": ["Our DFT code, r²SCAN single point with Bader charges (26 atoms, 256 k-points, spin-polarised): 77 s on 16 vCPUs (AMD EPYC)."]}}